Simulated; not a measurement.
{"formula": "Cs3Cu2MnCl8", "space_group": "P2_1/m", "property": "magnetic ground state among collinear orders", "method": {"name": "r²SCAN+U+rVV10 (U = 1.7 eV on Mn)", "program": "dft", "known_error": "On oxides and halides with a U in our tests, it told rightly whether a magnet has a net moment or is an antiferromagnet in 158 of 184, missed measured ordered moments by 0.3 μB on average, and gave an order to 10 of 11 that really have none. Its competing phases and elements may have used any of our builds. Put on one zero, their energies agreed within 0.13 meV per atom in nine of ten, but about one magnetic run in fifty ended in another state."}, "notes": ["The moments are spins alone, and a site's is that within a sphere whose radius is about 0.4 of its atom's shortest bond.", "A label such as Cu1 counts that element's sites, in the structure's order.", "The polarisation is averaged over about 0.1 eV.", "r²SCAN binds monovalent Cu in halides too weakly against divalent Cu and the metal, by 0.3 to 0.5 eV for each Cu atom in our tests against measurement. So it makes the real CuCl, CuBr and CuI unstable, and halides with less Cu too stable."], "caution": "Some of these results are doubtful; see the notes after them.", "values": {"magnetic_order": "ferrimagnetic", "kind_of_order_is_decided_in_this_method": false, "net_moment_μB_per_formula_unit": 4.0, "magnetisation_T": 0.12, "site_moments_μB": {"Cu1": -0.3, "Cu2": -0.31, "Mn": 4.4, "Cl4": -0.04, "Cl3": -0.03}, "spin_polarisation_at_fermi_level_percent": 100, "whole_band_gap_of_the_insulating_spin_eV": 3.89, "list_of_orders_from_another_structure_or_filling": [{"order": "parallel spins on Mn with Cu opposed", "energy_meV_per_magnetic_atom": 0}, {"order": "spins opposed in none of the Mn–Mn pairs at 7.05 Å and all at 9.37 Å", "energy_meV_per_magnetic_atom": 0.2}, {"order": "spins opposed in 1/3 of the Mn–Mn pairs at 7.05 Å and none at 9.37 Å", "energy_meV_per_magnetic_atom": 30}, {"order": "spins opposed in 2/3 of the Mn–Mn pairs at 7.05 Å and all at 9.37 Å", "energy_meV_per_magnetic_atom": 70}]}, "structure": {"cell": {"a": 9.232, "b": 7.083, "c": 12.373, "beta": 91.35}, "sites": [["Cs", "2e", 0.0103, 0.25, 0.2646], ["Cs", "2e", 0.3467, 0.25, 0.9165], ["Cs", "2e", 0.6471, 0.25, 0.591], ["Cu", "2e", 0.2223, 0.25, 0.5856], ["Cu", "2e", 0.7763, 0.25, 0.9204], ["Mn", "2e", 0.5057, 0.25, 0.251], ["Cl", "2e", 0.3493, 0.25, 0.4125], ["Cl", "2e", 0.6792, 0.25, 0.0851], ["Cl", "2e", 0.9912, 0.25, 0.8521], ["Cl", "2e", 0.9937, 0.25, 0.5435], ["Cl", "4f", 0.327, 0.5041, 0.6698], ["Cl", "4f", 0.3452, 0.0098, 0.1629]], "relaxed_in": "r²SCAN+U+rVV10 (U = 1.7 eV on Mn)", "starting_structure": "a calculated one from the Alexandria database"}, "ground_state": {"method": "r²SCAN+U+rVV10", "program": "dft", "energy_above_hull_meV_per_atom": 42}, "notes_on_the_results": {"notes": ["By their coarse meshes of k-points, the list's energies can be several meV off.", "The runs in the list of orders had another structure, spin state or filling of the orbitals than the ground state, so their energies don't measure the coupling of its spins.", "The crystal's relaxation began in space group P-3m1 with 14 atoms in the primitive cell, and didn't keep that symmetry.", "The magnetic order is undecided, since an order that lay near or below parallel spins in rougher runs has no final run on this structure. The values are for the lowest that has one. The pairs that Cl bridges at over 140° are Cu–Cl–Mn at 4.76 to 4.95 Å (166 to 173°), all opposed.", "This is the lowest state found from 11 collinear starts. The list's distances and energies, per Mn, are from rougher runs with fewer k-points, on the structure to which parallel spins first relaxed. With the two compared states relaxed and with the full k-points, the best other state whose large spins aren't parallel (spins opposed in 1/3 of the pairs at 7.05 Å and none at 9.37 Å) lies 4.9 meV per Mn higher. The best other state turns over less often than the simplest orders do, as with two layers up and two down, or unevenly, as with one spin in four. Against parallel spins, the lowest of the simplest lies at +48 meV per Mn with the full k-points. The list leaves out further states, from +70 up.", "Parallel spins gain 47 meV per Mn on leaving the crystal's symmetry, under which the electrons share a degenerate level's orbitals equally. That comes from filling some of those orbitals rather than others, together with the distortion, and mostly from the filling if the atoms hardly move.", "Another order, which lay 0.2 meV per Mn above parallel spins in the rougher runs, has no final run on this state's structure. So their lead may be smaller.", "The electrons with a U may settle in several states, and this is the lowest that a search found in this cell.", "The ground state's Fermi level lies about 0.2 eV below a gap of about 3.0 eV, with 2 holes between them for every 28 atoms. It is a half-metal, with its gap in the minority spin.", "The crystal comes out as a metal with its U, which suits insulators: a U favours moments, and an order of charges or orbitals that would open a gap can be missed."]}}